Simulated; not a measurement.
{"material": "amorphous Al₄₄Ge₂₉Si₂₁B₆ oxide", "family": "silicate glasses and oxynitrides", "design": {"base": "Al", "second": "Ge", "second_percent": 29, "third": "Si", "third_percent": 21, "fourth": "B", "fourth_percent": 6, "nitrogen": 0}, "nominal_atomic_percent": {"Al": 16.0, "B": 2.18, "Ge": 10.55, "O": 63.64, "Si": 7.64}, "method": "The learned potential PET-MAD-S 1.6 cooled 6 melts of about 99 atoms (starting temperature 3500 to 4100 K) at 97 to 110 K/ps, with its pressure corrected to DFT's, to 45% of their starting temperature, and then to 300 K in a few ps. r²SCAN+rVV10 then relaxed each glass's atoms and volume at 0 K. Springs kept the hot anions from pairing. So fast a quench leaves more disorder than a real glass has, and the composition may really crystallise or unmix. VASP then calculated the cells in r²SCAN+rVV10 at one k-point, without spin. A cell counts as relaxed if no force is over 0.15 eV/Å. A learned potential proposes how the ions follow a strain or a field, and directions in which it slides are pinned. That can leave one cell's modulus a fifth too high. The moduli are Voigt's averages, an upper bound. Neighbours are counted within 1.32 times the cation's usual distance to its three nearest anions, and their means are over the cations. The mean bond length averages each kind of bond's median. The formation energy is from the elements' crystals and molecules, whose runs had their own cutoff and k-meshes, with no correction. The electrons' responses are plain r²SCAN's. The spectrum is of independent electrons on a finer mesh, with the empty bands raised by HSE06's shift. Tauc's line is fitted where α is 30,000 to 200,000 per cm, and no gap is given where it ends well below the cells' lowest transitions. The index is at 633 nm, from ε∞ in a finite field, with that spectrum's dispersion.", "check_against_measurements": {"summary": "Against measurements on dense films and bulk glasses of oxides and oxynitrides, this method's mean error, and its root-mean-square error in a change, were: density 1% low and 5% (45 cases); Young's modulus 18% low and 21% (29 cases); index 1% high and 3% (34 cases); dielectric constant κ 3% low and 37% (76 cases); Tauc gap 13% low and 23% (31 cases, and 1 with no value). Over amorphous materials of all sorts, they were 1% high and 2% for 50 bond lengths, and 1% high and 13% for 53 coordination numbers. No formation energy or thermal conductivity was compared.", "properties": {"density": {"bar": "met", "least_change_taken_as_resolved": "12%"}, "Young's modulus": {"bar": "missed, with an error in a change of 21% (23% among films), against a bar of 11% and 64% for predicting no change", "least_change_taken_as_resolved": "26%"}, "refractive index": {"bar": "missed, with an error in a change of 4.1% among films, against a bar of 3.5% and 19% for predicting no change", "least_change_taken_as_resolved": "7%"}, "dielectric constant κ": {"bar": "missed, with an error in a change of 37% (45% among films), against a bar of 15% and 90% for predicting no change", "least_change_taken_as_resolved": "45%"}, "Tauc gap": {"bar": "missed, with an error in a change of 23%, against a bar of 9% and 39% for predicting no change", "least_change_taken_as_resolved": "26%"}, "mean bond length": {"bar": "missed, with an error in a change of 2.7% among films, against a bar of 2% and 22% for predicting no change", "least_change_taken_as_resolved": "4%"}, "mean coordination number": {"bar": "missed, with an error in a change of 13% (15% among films), against a bar of 10% and 69% for predicting no change", "least_change_taken_as_resolved": "17%"}}}, "density_g_per_cm3": {"mean": 3.128, "standard_error": 0.066, "cells": 6}, "youngs_modulus_gpa": {"mean": 77.102, "standard_error": 5.161, "cells": 6}, "refractive_index": {"mean": 1.599, "standard_error": 0.012, "cells": 4}, "static_dielectric_constant": {"mean": 6.325, "standard_error": 0.491, "cells": 4}, "tauc_gap_ev": {"mean": 5.117, "standard_error": 0.139, "cells": 4}, "mean_coordination": {"mean": 4.153, "standard_error": 0.03, "cells": 6}, "mean_bond_length_angstrom": {"mean": 1.733, "standard_error": 0.006, "cells": 6}, "formation_energy_ev_per_atom": {"mean": -2.597, "standard_error": 0.014, "cells": 6}, "reuss_lower_bound_on_youngs_modulus_gpa": 70.239, "neighbours": {"Al": {"O": {"number": 4.379, "median_distance_angstrom": 1.797}}, "B": {"O": {"number": 3.0, "median_distance_angstrom": 1.363}}, "Ge": {"O": {"number": 4.159, "median_distance_angstrom": 1.763}}, "O": {"Al": {"number": 1.101, "median_distance_angstrom": 1.797}, "B": {"number": 0.103, "median_distance_angstrom": 1.363}, "Ge": {"number": 0.693, "median_distance_angstrom": 1.763}, "Si": {"number": 0.476, "median_distance_angstrom": 1.622}}, "Si": {"O": {"number": 4.0, "median_distance_angstrom": 1.622}}}, "spectrum": {"note": "Near and below the gap it includes the defect states that so fast a quench leaves.", "photon_energy_ev": [4.1, 4.6, 5.1, 5.6, 6.1, 6.6, 7.1, 7.6, 8.1], "epsilon_2": [0.0, 0.0, 0.007, 0.054, 0.159, 0.356, 0.56, 0.783, 0.923]}, "notes_on_the_results": {"remarks": ["HSE06's highest filled and lowest empty levels at Γ, which may be a defect's, lie 5.40, 4.94, 4.80, 4.82 eV apart in the cells. It puts the six levels on each side of the gap 1.30 eV further apart, on average, than r²SCAN does.", "Tauc's line is fitted to the cells' mean r²SCAN spectrum of independent electrons, raised by that much, where α is 30,000 to 200,000 cm⁻¹. α first reaches 10,000 cm⁻¹ at 5.70 eV and 100,000 cm⁻¹ at 6.90 eV.", "The cells' own indices are 1.573, 1.603, 1.591, 1.629, and those cells' mean density is 3.042 g/cm³."]}, "run_times": ["melt and quench on the learned potential PET-MAD-S 1.6 (with VASP's single points, to correct its pressure), 6 runs (96 to 102 atoms): 6,460 to 9,452 s each on 4 vCPUs (AMD EPYC).", "r²SCAN+rVV10 relaxation in VASP, 6 runs (96 to 102 atoms): 393 to 1,237 s each on 16 vCPUs (AMD EPYC, Intel Xeon).", "r²SCAN response to a field in VASP, 4 runs (99 to 102 atoms): 1,064 to 2,238 s each on 16 vCPUs (AMD EPYC, Intel Xeon).", "r²SCAN response to a field in VASP (again, by damped steps, as the Born charges had missed their sum rule), 2 runs (99 to 102 atoms): 1,846 to 2,307 s each on 16 vCPUs (AMD EPYC, Intel Xeon).", "r²SCAN+rVV10 force constants in VASP, 4 runs (99 to 102 atoms): 827 to 1,259 s each on 16 vCPUs (AMD EPYC, Intel Xeon).", "r²SCAN+rVV10 elastic constants in VASP, 6 runs (96 to 102 atoms): 854 to 2,881 s each on 16 vCPUs (AMD EPYC, Intel Xeon).", "HSE06 levels in VASP, 4 runs (99 to 102 atoms): 160 to 266 s each on 16 vCPUs (AMD EPYC, Intel Xeon).", "r²SCAN optical spectrum in VASP, 4 runs (99 to 102 atoms): 624 to 728 s each on 16 vCPUs (AMD EPYC, Intel Xeon)."]}